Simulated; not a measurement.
{"formula": "SrCo2(PO4)2", "space_group": "P-1", "property": "surface energy and band edges", "of": {"face": "(0 0 1)", "termination": "O, with Co at 0.52 Å beneath it as cut"}, "method": {"name": "r²SCAN+U (U = 2.3 eV on Co) on a slab, with HSE06 for the band edges that are marked so", "program": "dft", "known_error": "Magnets with a gap are untested, and on ten faces of other crystals ionisation energies were on average 0.8 eV too low in r²SCAN and 0.4 eV off in HSE06, and up to 1.7 and 1.1 too low. No slab in those tests had a U."}, "notes": ["The slab was started in the crystal's magnetic order, and no other was tried at the face.", "The band edges are the crystal's own, and leave out the face's states in the gap.", "The moments are sizes, for each element's outermost atoms, however deep those lie. Each is within a sphere whose radius is about 0.4 of its atom's shortest bond, so a change in that bond at the face changes the value by that alone.", "The cut breaks 9.2 Co–O (1.99 to 2.03 Å) bonds per nm², for the two new faces together.", "The slab is bare and stoichiometric. A learned potential (PET-OMat) chose its cut and starting positions, from which r²SCAN+U relaxed it, with its middle held. A reconstruction may have been missed.", "The remaining notes are on the crystal's structure and ground state.", "In our tests on oxides, the gap in r²SCAN with a U missed measured ones by 0.5 eV on average, and was about as often too wide as too narrow.", "r²SCAN+U can choose the wrong magnetic order, or give one to a crystal that really has none."], "caution": "Some of these results are doubtful; see the notes after them.", "values": {"surface_energy_J_per_m2": 0.62, "ionisation_energy_eV": 7.89, "electron_affinity_eV": 4.2, "ionisation_energy_hse06_eV": 8.44, "electron_affinity_hse06_eV": 3.62, "gap_at_face_eV": 3.02, "filled_surface_states_above_valence_top_eV": 0.66, "tensile_surface_stress_averaged_over_directions_N_per_m": -0.5, "outer_atoms_move_out_from_slab_middle_A": {"O": -0.09}, "moment_within_spheres_of_topmost_atoms_μB": {"Co": 2.45}, "their_moment_within_spheres_in_the_crystal_μB": {"Co": 2.55}}, "structure": {"cell": {"a": 5.02, "b": 8.661, "c": 9.294, "alpha": 114.27, "beta": 102.92, "gamma": 92.97}, "sites": [["Sr", "2i", 0.225, 0.2336, 0.0531], ["Co", "2i", 0.1592, 0.4174, 0.706], ["Co", "2i", 0.3845, 0.1082, 0.4145], ["P", "2i", 0.106, 0.7805, 0.6894], ["P", "2i", 0.3066, 0.7081, 0.187], ["O", "2i", 0.0088, 0.3347, 0.8414], ["O", "2i", 0.0092, 0.6196, 0.7066], ["O", "2i", 0.0267, 0.9355, 0.8186], ["O", "2i", 0.0695, 0.2313, 0.4783], ["O", "2i", 0.3553, 0.7538, 0.0535], ["O", "2i", 0.4165, 0.7958, 0.6992], ["O", "2i", 0.423, 0.8662, 0.3588], ["O", "2i", 0.4406, 0.5568, 0.2007]], "relaxed_in": "r²SCAN+U (U = 2.3 eV on Co)", "starting_structure": "a calculated one from the Materials Project", "slab": {"atoms": 78, "thickness_A": 24.5, "surface_cell": {"a": 5.02, "b": 8.66, "gamma": 93.0}}}, "ground_state": {"method": "r²SCAN+U", "program": "dft", "energy_above_hull_meV_per_atom": 0, "magnetic_order": "ferrimagnetic"}, "notes_on_the_results": {"notes": ["In HSE06 the crystal and the slab may have their open shells in different states, so its band edges are less sure.", "The surface stress isn't converged with thickness: a thinner slab gives -0.8 N/m.", "In the slab's middle, the orbitals that have a U started from the crystal's own filling. Near its faces they went on from a thinner slab's, which had started from that too. The free atoms were slightly shaken. Some or all of the outer Co ions ended in another filling than the crystal's. The outer ions' other fillings weren't searched, and one may lie lower.", "The remaining notes are on the crystal's structure and ground state.", "Its opposed Co moments are equal, as in an antiferromagnet, and it counts as ferrimagnetic only because no symmetry relates their sites."]}, "run_times": {"this_property": ["The learned potential PET-OMat, first guess at the structure, which DFT may not use (26 atoms): 11 s on 4 vCPUs (Intel Xeon).", "The learned potential PET-OMat, screening and relaxations of candidate slabs, 4 runs: from 72 s (at most 96 atoms, 1 face) to 7.4 min (at most 96 atoms, 13 faces) on 16 vCPUs (Intel Xeon), summing to 16 min.", "r²SCAN+U relaxation in a fixed cell, 9 runs (spin-polarised): from 48 s (26 atoms, 36 k-points, 6 steps) to 7.2 min (130 atoms, 4 k-points, cell with vacuum, 6 steps) on 16 vCPUs (AMD EPYC), summing to 30 min.", "r²SCAN+U single point, 12 runs (spin-polarised): from 13 s (26 atoms, 36 k-points) to 4.4 min (130 atoms, 9 k-points, cell with vacuum) on 16 vCPUs (AMD EPYC), summing to 15 min.", "r²SCAN+U single point with band energies, 5 runs (spin-polarised): from 11 s (26 atoms, 16 k-points, bands at 1 k-point) to 11 min (130 atoms, 9 k-points, bands at 14 k-points, cell with vacuum) on 16 vCPUs (AMD EPYC), summing to 20 min.", "HSE06 single point with band energies (26 atoms, 16 k-points, bands at 3 k-points, spin-polarised): 69 s on 16 vCPUs (AMD EPYC).", "HSE06 single point, 2 runs (52 atoms, 6 k-points, spin-polarised, cell with vacuum): 75 to 97 min each on 16 vCPUs (AMD EPYC).", "HSE06 single point, unfinished (78 atoms, 4 k-points, spin-polarised, cell with vacuum): 5.0 h on 32 vCPUs (AMD EPYC).", "Together these used 228 vCPU-hours.", "These runs were for 3 cuts of its faces together."]}}